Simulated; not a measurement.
{"material": "amorphous Nb₆₃Si₂₉Ti₈ oxide", "family": "optical oxide films and glasses", "design": {"base": "Nb", "second": "Si", "second_percent": 29, "third": "Ti", "third_percent": 8, "fourth": null, "fourth_percent": 0}, "nominal_atomic_percent": {"Nb": 19.0, "O": 69.83, "Si": 8.75, "Ti": 2.41}, "method": "One cell of this glass, which learned potentials quenched from the melt and DFT then relaxed. One cell's values scatter about the glass's. Springs kept the hot anions from pairing. So fast a quench leaves more disorder than a real glass has, and the composition may really crystallise or unmix. VASP then calculated the cells in r²SCAN+rVV10 at one k-point, without spin. A cell counts as relaxed if no force is over 0.15 eV/Å. A learned potential proposes how the ions follow a strain or a field, and directions in which it slides are pinned. That can leave one cell's modulus a fifth too high. The moduli are Voigt's averages, an upper bound. Neighbours are counted within 1.32 times the cation's usual distance to its three nearest anions, and their means are over the cations. The mean bond length averages each kind of bond's median. The formation energy is from the elements' crystals and molecules, whose runs had their own cutoff and k-meshes, with no correction. The electrons' responses are plain r²SCAN's. The spectrum is of independent electrons on a finer mesh, with the empty bands raised by HSE06's shift. Tauc's line is fitted where α is 30,000 to 200,000 per cm, and no gap is given where it ends well below the cells' lowest transitions. The index is at 633 nm, from ε∞ in a finite field, with that spectrum's dispersion.", "check_against_measurements": {"summary": "Against measurements on dense films and bulk glasses of oxides and oxynitrides, this method's mean error, and its root-mean-square error in a change, were: density 1% low and 5% (45 cases); Young's modulus 18% low and 21% (29 cases); index 1% high and 3% (34 cases); dielectric constant κ 3% low and 37% (76 cases); Tauc gap 13% low and 23% (31 cases, and 1 with no value). Over amorphous materials of all sorts, they were 1% high and 2% for 50 bond lengths, and 1% high and 13% for 53 coordination numbers. No formation energy or thermal conductivity was compared.", "properties": {"density": {"bar": "met", "least_change_taken_as_resolved": "12%"}, "Young's modulus": {"bar": "missed, with an error in a change of 21% (23% among films), against a bar of 11% and 64% for predicting no change", "least_change_taken_as_resolved": "26%"}, "refractive index": {"bar": "missed, with an error in a change of 4.1% among films, against a bar of 3.5% and 19% for predicting no change", "least_change_taken_as_resolved": "7%"}, "dielectric constant κ": {"bar": "missed, with an error in a change of 37% (45% among films), against a bar of 15% and 90% for predicting no change", "least_change_taken_as_resolved": "57%"}, "Tauc gap": {"bar": "missed, with an error in a change of 23%, against a bar of 9% and 39% for predicting no change", "least_change_taken_as_resolved": "26%"}, "mean bond length": {"bar": "missed, with an error in a change of 2.7% among films, against a bar of 2% and 22% for predicting no change", "least_change_taken_as_resolved": "4%"}, "mean coordination number": {"bar": "missed, with an error in a change of 13% (15% among films), against a bar of 10% and 69% for predicting no change", "least_change_taken_as_resolved": "17%"}}}, "atoms_in_the_cell": {"Nb": 18, "O": 69, "Si": 9, "Ti": 3}, "density_g_per_cm3": 3.642, "youngs_modulus_gpa": 51.427, "mean_coordination": 4.933, "mean_bond_length_angstrom": 1.856, "formation_energy_ev_per_atom": -2.89, "bulk_modulus_gpa": 33.338, "shear_modulus_gpa": 20.689, "failures": [], "structure_from_the_learned_potential": {"cubic_cell_side_angstrom": 11.378, "positions_angstrom": {"Nb": [[3.974, 11.364, 9.708], [6.205, 8.5, 6.47], [8.539, 10.834, 10.235], [5.703, 8.052, 9.871], [2.55, 6.014, 9.478], [1.8, 4.386, 6.661], [10.289, 7.749, 1.358], [4.138, 3.211, 11.067], [0.446, 7.787, 7.776], [0.229, 8.555, 4.334], [8.472, 1.957, 1.981], [1.618, 0.866, 7.406], [0.744, 5.141, 3.716], [0.287, 2.169, 1.831], [10.032, 10.718, 6.767], [2.213, 8.708, 11.171], [7.637, 1.889, 5.778], [8.199, 6.115, 8.149]], "O": [[0.205, 4.376, 7.253], [5.196, 4.633, 0.552], [1.751, 9.283, 4.481], [3.634, 2.481, 1.161], [0.503, 0.867, 9.024], [1.836, 6.392, 7.543], [10.247, 9.703, 5.227], [11.091, 0.779, 6.598], [7.882, 5.463, 4.47], [5.732, 9.898, 2.503], [5.676, 8.056, 0.326], [0.639, 5.579, 9.858], [5.034, 7.05, 6.26], [7.354, 7.194, 9.493], [1.694, 8.064, 9.251], [8.806, 3.333, 5.764], [1.786, 10.629, 10.649], [6.687, 5.152, 7.723], [5.794, 2.816, 9.944], [2.879, 11.054, 8.073], [4.79, 11.329, 0.129], [1.439, 1.403, 3.087], [3.404, 4.754, 7.994], [10.066, 6.386, 0.062], [8.38, 0.228, 6.15], [2.934, 6.958, 11.106], [9.939, 3.098, 1.63], [1.248, 3.229, 4.977], [7.087, 9.787, 10.306], [0.548, 8.254, 0.478], [8.235, 10.118, 3.254], [3.301, 1.638, 9.977], [2.818, 4.429, 10.456], [0.085, 7.445, 5.922], [0.409, 6.899, 3.01], [7.109, 3.173, 1.573], [10.348, 0.758, 2.358], [7.812, 7.772, 6.924], [4.069, 9.33, 10.215], [6.917, 7.833, 3.812], [9.144, 9.069, 0.721], [4.599, 6.689, 9.045], [2.248, 2.571, 7.408], [9.252, 5.058, 9.36], [10.81, 9.321, 2.608], [8.189, 1.702, 3.741], [9.156, 7.014, 2.728], [4.669, 4.334, 5.786], [5.684, 9.123, 8.078], [9.161, 10.387, 8.515], [2.01, 5.559, 4.97], [10.46, 10.995, 10.943], [7.878, 1.146, 9.755], [5.973, 2.204, 4.992], [1.003, 3.964, 2.27], [3.161, 9.241, 1.337], [3.58, 2.461, 4.181], [10.284, 7.233, 8.816], [9.311, 5.715, 6.645], [0.741, 1.529, 0.178], [7.012, 2.221, 7.546], [8.252, 0.321, 0.96], [6.961, 5.8, 2.049], [6.287, 9.863, 5.119], [2.1, 0.708, 5.531], [0.201, 9.615, 7.532], [5.53, 0.471, 8.776], [10.408, 4.825, 4.357], [5.347, 4.153, 3.244]], "Si": [[0.51, 0.256, 10.499], [4.876, 3.319, 4.529], [9.118, 4.857, 5.326], [6.527, 1.744, 9.032], [7.714, 6.529, 3.255], [10.479, 5.969, 9.928], [6.098, 4.448, 1.839], [6.788, 9.469, 3.613], [2.099, 1.918, 4.477]], "Ti": [[9.469, 10.506, 2.012], [4.916, 5.472, 7.21], [4.866, 9.708, 0.902]]}}, "structure_relaxed_by_dft": {"cubic_cell_side_angstrom": 11.309, "positions_angstrom": {"Nb": [[3.918, 11.304, 9.643], [6.166, 8.441, 6.437], [8.493, 10.72, 10.225], [5.681, 8.008, 9.853], [2.565, 5.946, 9.461], [1.871, 4.393, 6.587], [10.23, 7.68, 1.362], [4.156, 3.209, 10.997], [0.459, 7.665, 7.728], [0.206, 8.446, 4.321], [8.369, 1.966, 1.956], [1.592, 0.84, 7.284], [0.782, 5.098, 3.641], [0.262, 2.187, 1.753], [9.921, 10.598, 6.734], [2.205, 8.654, 11.104], [7.624, 1.89, 5.737], [8.137, 6.05, 8.088]], "O": [[0.251, 4.39, 7.122], [5.169, 4.697, 0.501], [1.716, 9.188, 4.539], [3.832, 2.427, 1.182], [0.463, 0.836, 8.902], [1.974, 6.36, 7.462], [10.127, 9.533, 5.224], [10.998, 0.71, 6.496], [7.827, 5.382, 4.452], [5.694, 9.868, 2.536], [5.63, 8.035, 0.378], [0.621, 5.54, 9.711], [4.974, 7.011, 6.229], [7.286, 7.09, 9.467], [1.701, 7.979, 9.217], [8.865, 3.265, 5.737], [1.807, 10.597, 10.559], [6.615, 5.082, 7.651], [5.793, 2.813, 9.883], [2.86, 10.986, 7.986], [4.779, 11.285, 0.119], [1.457, 1.413, 2.96], [3.401, 4.628, 8.071], [10.004, 6.308, 0.079], [8.3, 0.182, 6.124], [2.972, 6.925, 11.085], [9.835, 3.109, 1.591], [1.28, 3.236, 4.851], [7.013, 9.689, 10.235], [0.514, 8.236, 0.451], [8.195, 10.059, 3.273], [3.277, 1.661, 9.918], [2.742, 4.407, 10.518], [0.082, 7.301, 5.887], [0.407, 6.854, 2.919], [6.992, 3.193, 1.649], [10.285, 0.775, 2.315], [7.785, 7.738, 6.919], [4.028, 9.272, 10.16], [6.861, 7.806, 3.905], [9.081, 9.024, 0.717], [4.562, 6.623, 8.986], [2.242, 2.537, 7.281], [9.178, 4.972, 9.299], [10.76, 9.279, 2.605], [8.148, 1.651, 3.718], [9.108, 7.031, 2.8], [4.442, 4.337, 5.782], [5.64, 9.041, 8.055], [9.13, 10.267, 8.512], [2.041, 5.564, 4.881], [10.423, 10.926, 10.901], [7.855, 1.102, 9.717], [6.013, 2.413, 4.967], [1.018, 3.958, 2.162], [3.11, 9.23, 1.356], [3.614, 2.379, 4.145], [10.172, 7.177, 8.766], [9.263, 5.672, 6.596], [0.739, 1.586, 0.092], [7.008, 2.202, 7.506], [8.165, 0.32, 0.957], [6.903, 5.842, 2.059], [6.23, 9.87, 5.15], [2.035, 0.666, 5.409], [0.201, 9.468, 7.484], [5.492, 0.463, 8.725], [10.372, 4.8, 4.284], [5.18, 4.286, 3.223]], "Si": [[0.512, 0.275, 10.398], [4.798, 3.389, 4.503], [9.102, 4.801, 5.277], [6.516, 1.714, 8.983], [7.661, 6.515, 3.295], [10.392, 5.909, 9.858], [6.007, 4.508, 1.84], [6.742, 9.444, 3.656], [2.103, 1.894, 4.373]], "Ti": [[9.424, 10.448, 2.023], [4.845, 5.465, 7.227], [4.821, 9.69, 0.942]]}}, "run_times": ["melt and quench on the learned potential PET-MAD-S 1.6 (with VASP's single points, to correct its pressure), 6 runs (96 to 103 atoms): 7,867 to 10,096 s each on 4 vCPUs (AMD EPYC).", "r²SCAN+rVV10 relaxation in VASP, 6 runs (96 to 103 atoms): 541 to 1,697 s each on 16 vCPUs (AMD EPYC, Intel Xeon).", "r²SCAN response to a field in VASP, 4 runs (96 to 103 atoms): 1,957 to 4,944 s each on 16 vCPUs (AMD EPYC, Intel Xeon).", "r²SCAN response to a field in VASP (again, by damped steps, as the Born charges had missed their sum rule), 4 runs (96 to 103 atoms): 2,592 to 6,357 s each on 16 vCPUs (AMD EPYC, Intel Xeon).", "r²SCAN+rVV10 force constants in VASP, 4 runs (96 to 103 atoms): 453 to 1,666 s each on 16 vCPUs (AMD EPYC, Intel Xeon).", "r²SCAN+rVV10 elastic constants in VASP, 4 runs (96 to 103 atoms): 841 to 2,942 s each on 16 vCPUs (AMD EPYC, Intel Xeon).", "HSE06 levels in VASP, 4 runs (96 to 103 atoms): 221 to 410 s each on 16 vCPUs (AMD EPYC, Intel Xeon).", "r²SCAN optical spectrum in VASP, 4 runs (96 to 103 atoms): 1,117 to 2,119 s each on 16 vCPUs (AMD EPYC).", "r²SCAN+rVV10 elastic constants in VASP, with no result, 2 runs: 1,273 to 1,689 s each on 16 vCPUs (AMD EPYC, Intel Xeon)."]}